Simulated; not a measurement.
{"formula": "Rb2Nb6VCl18", "space_group": "R-3", "property": "dielectric response", "method": {"name": "r²SCAN+U (U = 1 eV on V) finite displacements for the vibrations and the Born charges, by forces and Berry phases, and HSE06 perturbation theory for the electronic permittivity, at 0 K, in its magnetic order", "program": "dft", "known_error": "In our tests of this method on magnetic insulators in which HSE06 gave a value, most of them with a U, the electronic permittivity was typically 5% from the measured one (12 crystals, whose mean errors reached 10%), and the static one typically 7% (15, many measured at room temperature, whose mean errors reached 21%)."}, "notes": ["Perturbation theory here doesn't take r²SCAN with spin, so the electronic permittivity is HSE06's, on the same structure.", "The indices and the reflectance, at normal incidence, hold well below the gap and above the vibrations, and the polarisability is by Clausius and Mossotti's relation. A single permittivity is a mean over directions, and the single index and the reflectance follow from the mean electronic permittivity. The principal indices are listed lowest first, and the birefringence is their spread.", "Tensors have x along a and y in the plane of a and b, and a Born tensor is that of the atom at its site's listed position, with a row for each direction of the field. An element's sites are numbered in the structure's order.", "The listed frequencies are harmonic, at Γ and transverse, with each degenerate set given once. Stability away from Γ wasn't calculated.", "The remaining notes are on the crystal's structure and ground state.", "In our tests on five chlorides and bromides, the gap in r²SCAN with a U was up to 1.5 eV too narrow.", "r²SCAN+U can choose the wrong magnetic order, or give one to a crystal that really has none."], "caution": "Some of these results are doubtful; see the notes after them.", "structure": {"cell": {"a": 9.256, "c": 25.409}, "sites": [["Rb", "6c", 0, 0, 0.277], ["Nb", "18f", 0.045, 0.2009, 0.5469], ["V", "3a", 0, 0, 0], ["Cl", "18f", 0.0242, 0.2374, 0.9418], ["Cl", "18f", 0.0471, 0.2469, 0.1672], ["Cl", "18f", 0.0521, 0.2364, 0.3894]], "relaxed_in": "r²SCAN+U (U = 1 eV on V)", "starting_structure": "a calculated one from the Materials Cloud three-dimensional crystals database, as copied in the data set Massive Atomic Diversity"}, "values": {"static_permittivity": 7.3, "electronic_permittivity": 4.44, "ionic_permittivity": 2.86, "refractive_index": 2.11, "principal_refractive_indices": [2.104, 2.109, 2.109], "birefringence": 0.004, "reflectance_below_the_gap": 0.127, "electronic_polarisability_Å3_per_formula_unit": 80.1, "static_permittivity_tensor": [[7.27, 0, 0], [0, 7.27, 0], [0, 0, 7.35]], "electronic_permittivity_tensor": [[4.45, 0, 0], [0, 4.45, 0], [0, 0, 4.43]], "born_charges_e": [{"site": "Rb", "mean": 1.47, "tensor": [[1.43, 0.06, 0], [-0.06, 1.43, 0], [0, 0, 1.53]]}, {"site": "Nb", "mean": 2.0, "tensor": [[1.51, -0.29, -0.22], [-0.36, 2.54, 0.76], [-0.24, 0.81, 1.95]]}, {"site": "V", "mean": 2.53, "tensor": [[2.35, -0.77, 0], [0.77, 2.35, 0], [0, 0, 2.87]]}, {"site": "Cl1", "mean": -1.31, "tensor": [[-1.62, 0.51, -0.94], [0.33, -0.93, 0.43], [-0.85, 0.49, -1.38]]}, {"site": "Cl2", "mean": -0.8, "tensor": [[-0.33, -0.3, 0.15], [-0.21, -1.7, 0.21], [0.1, 0.06, -0.37]]}, {"site": "Cl3", "mean": -0.8, "tensor": [[-0.41, 0.06, -0.16], [0.01, -0.79, 0.64], [-0.05, 0.63, -1.2]]}], "infrared_active_frequencies_cm-1": [57, 68, 112, 116, 120, 121, 134, 148, 152, 157, 165, 169, 182, 192, 218, 219, 233, 236, 248, 253, 272, 275, 327, 333, 336, 338], "permittivity_that_each_adds": [0.78, 0.35, 0.01, 0.01, 0.0, 0.04, 0.03, 0.03, 0.07, 0.03, 0.04, 0.01, 0.01, 0.07, 0.33, 0.59, 0.0, 0.0, 0.0, 0.0, 0.05, 0.11, 0.0, 0.09, 0.19, 0.0], "other_optical_frequencies_cm-1": [57, 62, 67, 80, 115, 130, 136, 147, 153, 156, 158, 166, 168, 175, 178, 207, 228, 229, 263, 264, 282, 283, 312, 352, 364, 369], "highest_polar_longitudinal_frequency_cm-1": 350}, "ground_state": {"method": "r²SCAN+U", "program": "dft", "energy_above_hull_meV_per_atom": 0, "magnetic_order": "ferromagnetic", "kind_of_order_is_decided_in_this_method": false}, "notes_on_the_results": {"notes": ["Of the 2.86 that the ions add to the mean permittivity, 0.78 comes from the vibration at 57 cm⁻¹ (kinetic energy 85% Rb), 0.59 from that at 219 cm⁻¹ (73% Cl, 15% V and 12% Nb) and 0.35 from that at 68 cm⁻¹ (85% Rb). The polar vibrations' mean frequency, weighted by what each adds and taken over inverse squares, is 90 cm⁻¹.", "The lowest optical vibration's kinetic energy is 92% Rb, and the highest one's 55% Cl and 45% Nb.", "Where the gap without exact exchange is narrow or closed, as it is here, HSE06's electronic permittivity can be far off.", "The structure's symmetry forbids piezoelectricity.", "For comparison, the crystal was relaxed again and calculated wholly in PBEsol, with a U of 2.4 eV on V. Its volume there is 3.3% smaller. Its gap on the k-mesh is then 1.04 eV. That gives a mean electronic permittivity of 5.11 and a static one of 8.01, with the lowest vibration at 53 cm⁻¹. That relaxation, and any run in PBEsol with phonons or Berry phases, count in this record's times, but not in its values.", "The remaining notes are on the crystal's structure and ground state.", "The magnetic order is undecided, since the lowest states are too close to rank with confidence. The spins lie 9.3 Å or more apart and hardly couple, so they would be paramagnetic at all but the lowest temperatures."]}, "run_times": {"this_property": ["r²SCAN+U finite-difference Γ-point phonons with their ground state (27 atoms, 50 k-points, spin-polarised): 16 min on 16 vCPUs (Intel Xeon).", "r²SCAN+U single point with Berry-phase polarisation, 28 runs (27 atoms, 4×4×4 k-mesh, spin-polarised): 24 s to 3.5 min each on 16 vCPUs, summing to 51 min.", "HSE06 single point (27 atoms, 16 k-points, spin-polarised): 53 s on 16 vCPUs (AMD EPYC).", "HSE06 DFPT permittivity and Born charges with their ground state (27 atoms, 16 k-points, further k-points of its own for the field's response, spin-polarised): 25 min on 32 vCPUs (Intel Xeon).", "PBEsol+U single point (27 atoms, 16 k-points, spin-polarised): 24 s on 4 vCPUs (AMD EPYC).", "PBEsol+U single point (27 atoms, 4×4×4 k-mesh, spin-polarised): 14 s on 16 vCPUs (AMD EPYC).", "PBEsol+U relaxation (27 atoms, 16 k-points, spin-polarised, 6 steps): 14 s on 16 vCPUs (AMD EPYC).", "PBEsol+U single point with band energies, 2 runs (27 atoms, 4×4×4 k-mesh, spin-polarised): 16 s (bands at 3 k-points) and 30 s (bands at 38 k-points) on 16 vCPUs (AMD EPYC).", "PBEsol+U DFPT Γ-point phonons, permittivity and Born charges with their ground state (27 atoms, 50 k-points, further k-points of its own for the field's response, spin-polarised): 5.2 min on 16 vCPUs (Intel Xeon).", "Together these used 33 vCPU-hours."]}}